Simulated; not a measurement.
{"formula": "Nb14InSn", "space_group": "Cmmm", "property": "orbital make-up of the electronic states", "method": {"name": "r²SCAN, with Löwdin's projections of the states", "program": "our DFT code", "known_error": "In our tests on 61 crystals, our DFT code and VASP agreed within 0.05 eV on a centre and 1 point on a share nine times in ten, but another choice of orbitals often changes a share by 10 to 60% of itself, and typically moves a centre by 0.1 eV, or by 0.3 for an early metal's d and 0.7 for a metal's p."}, "notes": ["Our DFT code projects the states on free atoms' orbitals, made orthogonal by Löwdin's method, and our own script averages over energy, so counts and shares are approximate.", "A shell's centre is the mean energy of the middle 80% of its filled states, over all its element's atoms, and its marks are the means around their 10% and 90% points. Its count includes its share of the bonds, so a formally empty shell has one too.", "Energies are from the Fermi level, and states are counted down to −17 eV. A shell may have gaps between its marks, so its centre is a mean and needn't be a level. Weight in a distant band can pull a mark far out, and the centre too.", "Densities of states are of both spins, and are converged to about 5%, except beside narrow peaks and in dips. Those at the Fermi level are averaged over about 0.1 eV, so beside a steep edge they take in its tail.", "The rest of the states lies in shells that aren't named, such as most elements' outer s, or in no orbital, as between the atoms. Most metals' empty p shells aren't projected on, so their neighbours' counts and shares take in part of that weight.", "These states are calculated without spin–orbit coupling, which would split In 5p and Sn 5p."], "structure": {"cell": {"a": 6.878, "b": 9.279, "c": 9.215}, "sites": [["Nb", "2a", 0, 0, 0], ["Nb", "2b", 0.5, 0, 0], ["Nb", "4e", 0.25, 0.25, 0], ["Nb", "4f", 0.25, 0.25, 0.5], ["Nb", "8n", 0, 0.2493, 0.2566], ["Nb", "8o", 0.2501, 0, 0.2398], ["In", "2c", 0.5, 0, 0.5], ["Sn", "2d", 0, 0, 0.5]], "relaxed_in": "r²SCAN", "starting_structure": "a calculated one from the Alexandria database"}, "values": {"filled_shells": {"Nb 4d": {"electrons_per_atom": 4.2, "centre_eV": -1.71, "lower_mark_eV": -3.4, "upper_mark_eV": -0.4}, "In 5s": {"electrons_per_atom": 1.0, "centre_eV": -6.5, "lower_mark_eV": -7.7, "upper_mark_eV": -3.2}, "In 5p": {"electrons_per_atom": 2.3, "centre_eV": -2.7, "lower_mark_eV": -5.1, "upper_mark_eV": -0.7}, "Sn 5s": {"electrons_per_atom": 1.2, "centre_eV": -8.44, "lower_mark_eV": -9.1, "upper_mark_eV": -4.7}, "Sn 5p": {"electrons_per_atom": 2.8, "centre_eV": -3.3, "lower_mark_eV": -5.1, "upper_mark_eV": -1.1}}, "states_at_the_fermi_level_per_eV_per_atom": 1.04, "mean_states_per_eV_per_atom_in_ranges_from_the_fermi_level": {"−1.5 to 0 eV": 1.32, "−0.3 to 0 eV": 1.23, "0 to 0.3 eV": 0.8, "0 to 1.5 eV": 0.69}, "shares_at_the_fermi_level_percent": {"Nb 4d": 85, "In 5p": 2, "Sn 5p": 1, "the rest": 12}, "states_at_the_fermi_level_per_eV_per_atom_of_its_element": {"Nb 4d": 1.01, "In 5s": 0.04, "In 5p": 0.27, "Sn 5s": 0.037, "Sn 5p": 0.21}}, "ground_state": {"method": "r²SCAN", "program": "our DFT code", "energy_above_hull_meV_per_atom": 28, "magnetic_order": "none"}, "notes_on_the_results": {"notes": ["Within 1.5 eV of the Fermi level the density of states, per eV and atom and averaged over about 0.1 eV, is highest (1.49) at −1.30 eV. Within 1.5 eV of the Fermi level it is lowest (0.53) at +0.95 eV."]}, "run_times": {"this_property": ["Our DFT code, r²SCAN single point with density of states (16 atoms, 196 k-points, 1,008-point k-mesh for the density of states): 91 s on 16 vCPUs (Intel Xeon)."]}}